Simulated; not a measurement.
{"series": "Guests put into the same voids of amorphous TaN, in which only the guest changes", "guest": "Na", "host": "amorphous TaN", "what": "One extra Na atom, put in turn into each cell's roomiest void and the roomiest that lies 4.5 Å or more from that, and the lowest way that was found out of the place in which it comes to rest. That can be the site of a host atom, which it has pushed away. These are single hops, often uphill or with neighbours moving too, and not a path across the film.", "method": "Plane-wave PAW DFT in our DFT code, in neutral cells at the host's own lattice, with a Gaussian smearing of 0.1 eV and no vibrational terms. r²SCAN relaxed the atoms to about 0.025 eV/Å, and ran climbing-image elastic bands to 0.06, at the one k-point (¼, ¼, ¼) and without the program's default test that a top has only one unstable direction. Its energies are single points with a search for lower electronic states, on a shifted 2×2×2 mesh, with a smooth cutoff centred on 510 eV, and are extrapolated to no smearing. PBEsol and RPBE have the same structures, scaled to the host's volume in that functional, with no relaxation or search of their own, so a very low barrier can come out negative. They start from r²SCAN's state, or for a foreign guest from V to Ni afresh, with a moment on it.", "search": "The learned potential PET-MAD-S 1.6 let the guest fall, up to six times, to any lower state that it found within 2 Å or behind a barrier under 0.3 eV. It then pulled it in up to 16 directions until it rested in a well 2 Å or more away, and relaxed up to six of those paths. r²SCAN ran up to four of the lowest. From r²SCAN's start, another learned potential then made bands to up to 32 points around the guest, and r²SCAN ran up to three of the lowest. Where r²SCAN met a lower start, both searches proposed again from there, for up to six rounds in all. r²SCAN's lowest band from the last start that moves the guest 1.8 Å or more is given, with any that ends in a well preferred. In 2 of the voids a like guest's result pointed to a much lower path or site, so its path, or its whole structure with this guest in its place, was tried too, with more rounds from any lower start. ", "definitions": "The solution energy is the cell's with the guest, less the host's and that of an atom of the guest's element. Where the host relaxed to a lower state once the guest was taken out, that state is the reference (host_settled_by_eV). The barrier is the path's top over its start, and the top over the element is the sum of those two. Any settling of the glass along the path counts in its top and end. Where the guest's resting place includes the chief moves of a still lower state, which the same cell reached once a guest was taken out in another run, that one is the reference (host_settled_in_another_run_by_eV). An element's reference is its crystal, relaxed in each functional: body-centred cubic Na. A rate is (kT/h) exp(−barrier/kT), with that prefactor assumed, for a guest that is already at the start. It ignores the hop back, and so is no rate of diffusion. Neighbours lie within 0.45 Å of the sum of the two covalent radii. Charges and volumes are Bader's, and are null where the program warned of unstable basins at or beside the guest, and for Be, whose charges proved erratic. Moments are Hirshfeld's, and in a host that is otherwise no magnet a small one on the cell alone may be an artefact. atoms_near lists those within 3.6 Å of the guest, by their x, y and z from it in Å. band is at the one k-point, and gives each image's distance of the guest from its start in Å, and its energy in eV. Of the other bands, an unfinished one was usually stopped as too high, so its top is no saddle, and one to no well ends under 0.05 eV below its top. band's_warnings are the program's own codes. estimated_change_at_a_relaxed_volume_eV comes from the pressures and the bulk modulus, and isn't included in any value.", "lab_check": "This missed its check. It rests on three loose measurements of Cu's activation energy, with a mark of 25% on average. The last probably includes the energy of solution, and our mean top over the element is 58% under it. We found no value that we could use for amorphous Ta–N, Ta–Si–N, Ti–Si–N, W–N or a carbide. In 32 scored cases in metallic glasses the same barrier was on average 53% off, and too low in all. So these single hops' barriers and rates shouldn't be taken for those of long-range diffusion. No solution energy was checked.", "known_errors": "Sites differ, so in nitrides and carbides a case's mean solution energy has a standard error of about 0.24 eV (34% of its typical size), and its mean barrier one of 0.23 eV (18%). In other hosts those are 0.16 eV (26%) and 0.18 eV (16%). A missed path leaves a barrier too high, and a missed site leaves a solution energy too high and usually its barrier too low. A settling of the glass that no run exposed counts as binding, and leaves a solution energy too low. The later rounds of the search lowered the first round's top by over 0.1 eV in 161 of 791 voids. In 5% of hops the motion across the top is chiefly the host's, so the barrier of the guest's own step may differ. In 15 cases, a search twice as hard from another seed moved 90 solution energies by a mean of 0.24 eV (31% of their mean size): 22 down and 14 up by over 0.1 eV, and at worst by 2.0. It moved 88 barriers by a mean of 0.29 eV (22% of their mean size): 22 down and 24 up by over 0.1 eV, and at worst by 2.5. It moved those 15 cases' mean barriers by a mean of 0.16 eV (12% of their mean size). Going from the one k-point to the mesh moved 1309 barriers of voids and vacancies by a mean of 0.05 eV (5% of their mean size), and a 3×3×3 mesh then moved 16 voids' barriers by a mean of 0.02 eV (1% of their mean size). VASP's r²SCAN, on the same structures, differed from 23 barriers by a mean of 0.005 eV (0.5% of their mean size). The test of a top's order left 13 voids' barriers unchanged, 12 of them in metallic glasses. Three more, in trial cells of nitrides, gave no comparison, as the repeat found a lower start. No larger cell was tried.", "the_host": {"cells": "3 periodic cells with no surface, chosen from four or five for a low energy and no strong Bragg peak, though so small a cell can be partly ordered or demixed. Learned potentials quenched them from the melt (NEP89, under 1 GPa, at about 600 K/ps; PET-MAD-S 1.6 at about 300 K/ps), with springs to keep hot anions from pairing. The learned PET-MAD-S 1.6 annealed each briefly and kept whichever of 430 or more local disturbances, swaps of unlike atoms among them, lowered it, and r²SCAN relaxed it to about zero stress. Such a glass can still settle further, and a deposited film can be more porous, less pure or crystalline.", "atoms_in_a_cell": {"N": 56, "Ta": 56}, "in_r²SCAN_without_spin": {"density_g_cm3": 13.41, "one_cell's_rough_bulk_modulus_GPa": 250, "states_at_the_Fermi_level_per_eV_and_atom": 0.26, "mean_Bader_charges_e": {"N": -1.7, "Ta": 1.7}}}, "over_the_voids": {"solution_energy_eV": {"count": 6, "mean": {"PBEsol": 0.7, "RPBE": 0.99}, "r²SCAN's_range": [-0.05], "r²SCAN's_standard_error": 0.28, "methods'_agreement_beyond_0.05_eV": {"on_each_member's_sign": {"agree": 5, "disagree": 0, "too_close_to_tell": 1}, "on_each_pair's_order": {"agree": 14, "disagree": 0, "too_close_to_tell": 1}}}, "barrier_eV": {"count": 6, "mean": {"r²SCAN": 2.06, "PBEsol": 2.05, "RPBE": 1.93}, "r²SCAN's_standard_error": 0.4, "methods'_agreement_beyond_0.05_eV": {"on_each_member's_sign": {"agree": 6, "disagree": 0}, "on_each_pair's_order": {"agree": 15, "disagree": 0}}}, "top_over_the_element_eV": {"count": 6, "mean": {"r²SCAN": 2.77, "PBEsol": 2.76, "RPBE": 2.92}, "r²SCAN's_standard_error": 0.52, "methods'_agreement_beyond_0.05_eV": {"on_each_member's_sign": {"agree": 6, "disagree": 0}, "on_each_pair's_order": {"agree": 15, "disagree": 0}}}}, "voids": [{"cell": 1, "doubts": ["Some of these results are doubtful; see the notes after them."], "solution_energy_eV": {"r²SCAN": 0.47, "PBEsol": 0.42, "RPBE": 0.75}, "barrier_eV": {"r²SCAN": 2.4, "PBEsol": 2.44, "RPBE": 2.33}, "top_over_the_element_eV": {"r²SCAN": 2.87, "PBEsol": 2.86, "RPBE": 3.09}, "end_over_start_eV": {"r²SCAN": 1.37, "PBEsol": 1.49, "RPBE": 1.31}, "log10_of_the_hop's_rate_per_s": {"100 °C": {"r²SCAN": -19.6, "PBEsol": -20.1, "RPBE": -18.6, "spread": 1.5}, "400 °C": {"r²SCAN": -4.8, "PBEsol": -5.1, "RPBE": -4.3, "spread": 0.8}}, "host_settled_by_eV": {"r²SCAN": 0.46}, "in_r²SCAN": {"start's_distance_from_the_void_Å": 0.4, "at_the_start": {"neighbours": {"N": {"count": 6, "shortest_Å": 2.37, "mean_Å": 2.54}, "Ta": {"count": 12, "shortest_Å": 2.83, "mean_Å": 3.18}}, "charge_e": 0.8, "volume_Å³": 7.1, "moment_μB": 0.0}, "host_atoms_displaced_over_1_Å_at_the_start": {}, "rise_in_the_cell's_pressure_on_insertion_GPa": 1.06, "estimated_change_at_a_relaxed_volume_eV": {"solution_energy": -0.06, "barrier": -0.06}, "at_the_top": {"neighbours": {"N": {"count": 6, "shortest_Å": 2.11, "mean_Å": 2.46}, "Ta": {"count": 8, "shortest_Å": 2.55, "mean_Å": 3.16}}, "charge_e": 0.8, "volume_Å³": 7.0, "moment_μB": 0.0}, "moving_most_across_the_top": "the guest", "at_the_end": {"neighbours": {"N": {"count": 5, "shortest_Å": 2.21, "mean_Å": 2.36}, "Ta": {"count": 11, "shortest_Å": 2.59, "mean_Å": 3.18}}, "charge_e": 0.79, "volume_Å³": 6.5, "moment_μB": 0.0}, "jump_Å": 3.02, "neighbours_left_behind": 11, "other_atoms_that_moved_over_1_Å": ["Ta 2.3"], "band": [[0.0, 0.0], [0.1, 0.13], [0.1, 0.57], [0.1, 0.49], [0.1, 0.75], [0.1, 1.0], [0.6, 1.47], [1.6, 2.29], [2.5, 1.78], [2.8, 1.56], [3.0, 1.28]], "other_bands'_tops_eV": ["2.80", "2.62 (unfinished)", "2.95 (unfinished)", "4.74 (unfinished)", "5.76 (unfinished)"], "moved_with_spin": false, "rise_in_the_cell's_pressure_from_start_to_top_GPa": 0.7}, "notes_on_the_results": {"doubts": ["The host settled by 0.5 eV around this guest, so its cell is no longer quite the one that other guests met."]}}, {"cell": 1, "solution_energy_eV": {"r²SCAN": 1.23, "PBEsol": 1.23, "RPBE": 1.48}, "barrier_eV": {"r²SCAN": 1.41, "PBEsol": 1.55, "RPBE": 1.48}, "top_over_the_element_eV": {"r²SCAN": 2.64, "PBEsol": 2.78, "RPBE": 2.95}, "end_over_start_eV": {"r²SCAN": 1.32, "PBEsol": 1.43, "RPBE": 1.42}, "log10_of_the_hop's_rate_per_s": {"100 °C": {"r²SCAN": -6.1, "PBEsol": -8.0, "RPBE": -7.0, "spread": 1.9}, "400 °C": {"r²SCAN": 2.6, "PBEsol": 1.5, "RPBE": 2.1, "spread": 1.1}}, "in_r²SCAN": {"start's_distance_from_the_void_Å": 0.3, "at_the_start": {"neighbours": {"N": {"count": 5, "shortest_Å": 2.17, "mean_Å": 2.39}, "Ta": {"count": 9, "shortest_Å": 2.65, "mean_Å": 3.14}}, "charge_e": 0.8, "volume_Å³": 6.8, "moment_μB": 0.0}, "host_atoms_displaced_over_1_Å_at_the_start": {}, "rise_in_the_cell's_pressure_on_insertion_GPa": 1.74, "estimated_change_at_a_relaxed_volume_eV": {"solution_energy": -0.05, "barrier": -0.03}, "at_the_top": {"neighbours": {"N": {"count": 5, "shortest_Å": 2.07, "mean_Å": 2.18}, "Ta": {"count": 9, "shortest_Å": 2.54, "mean_Å": 3.14}}, "charge_e": 0.79, "volume_Å³": 6.0, "moment_μB": 0.0}, "moving_most_across_the_top": "the guest", "at_the_end": {"neighbours": {"N": {"count": 7, "shortest_Å": 2.09, "mean_Å": 2.36}, "Ta": {"count": 7, "shortest_Å": 2.53, "mean_Å": 2.88}}, "charge_e": 0.79, "volume_Å³": 5.8, "moment_μB": 0.0}, "jump_Å": 2.65, "neighbours_left_behind": 8, "other_atoms_that_moved_over_1_Å": [], "band": [[0.0, 0.0], [0.5, 0.17], [0.9, 0.57], [1.4, 1.13], [2.0, 1.3], [2.3, 1.26], [2.6, 1.22]], "other_bands'_tops_eV": ["1.30", "2.92 (unfinished)", "4.02 (unfinished)"], "moved_with_spin": false, "rise_in_the_cell's_pressure_from_start_to_top_GPa": 0.42}}, {"cell": 2, "solution_energy_eV": {"r²SCAN": -0.05, "PBEsol": 0.13, "RPBE": 0.26}, "end_over_start_eV": {"r²SCAN": 1.64, "PBEsol": 1.54, "RPBE": 1.45}, "log10_of_the_hop's_rate_per_s": {"100 °C": {"r²SCAN": -12.3, "PBEsol": -10.7, "RPBE": -9.3, "spread": 3.0}, "400 °C": {"r²SCAN": -0.8, "PBEsol": 0.1, "RPBE": 0.8, "spread": 1.6}}, "in_r²SCAN": {"start's_distance_from_the_void_Å": 0.3, "at_the_start": {"neighbours": {"N": {"count": 7, "shortest_Å": 2.3, "mean_Å": 2.5}, "Ta": {"count": 10, "shortest_Å": 2.86, "mean_Å": 3.16}}, "charge_e": 0.83, "volume_Å³": 6.9, "moment_μB": 0.0}, "host_atoms_displaced_over_1_Å_at_the_start": {}, "rise_in_the_cell's_pressure_on_insertion_GPa": 1.76, "estimated_change_at_a_relaxed_volume_eV": {"solution_energy": -0.06, "barrier": -0.09}, "at_the_top": {"neighbours": {"N": {"count": 4, "shortest_Å": 2.09, "mean_Å": 2.3}, "Ta": {"count": 9, "shortest_Å": 2.52, "mean_Å": 3.2}}, "charge_e": 0.79, "volume_Å³": 6.9, "moment_μB": 0.0}, "moving_most_across_the_top": "the guest", "at_the_end": {"neighbours": {"N": {"count": 4, "shortest_Å": 2.06, "mean_Å": 2.27}, "Ta": {"count": 9, "shortest_Å": 2.6, "mean_Å": 3.06}}, "charge_e": 0.79, "volume_Å³": 6.6, "moment_μB": 0.0}, "jump_Å": 3.13, "neighbours_left_behind": 13, "other_atoms_that_moved_over_1_Å": [], "band": [[0.0, 0.0], [0.4, 0.2], [0.7, 0.6], [1.2, 1.24], [1.6, 1.61], [1.9, 1.83], [2.3, 1.9], [2.8, 1.81], [3.1, 1.7]], "other_bands'_tops_eV": ["1.90", "1.90", "4.26 (unfinished)", "6.08 (unfinished)"], "proposed_paths_that_gave_no_band": 2, "moved_with_spin": false, "rise_in_the_cell's_pressure_from_start_to_top_GPa": 1.11}}, {"cell": 2, "barrier_eV": {"PBEsol": 0.53, "RPBE": 0.56}, "end_over_start_eV": {"PBEsol": 0.45, "RPBE": 0.35}, "log10_of_the_hop's_rate_per_s": {"100 °C": {"r²SCAN": 5.2, "PBEsol": 5.7, "RPBE": 5.3, "spread": 0.5}, "400 °C": {"r²SCAN": 8.9, "PBEsol": 9.2, "RPBE": 9.0, "spread": 0.3}}, "in_r²SCAN": {"start's_distance_from_the_void_Å": 0.2, "at_the_start": {"neighbours": {"N": {"count": 6, "shortest_Å": 2.28, "mean_Å": 2.4}, "Ta": {"count": 11, "shortest_Å": 2.65, "mean_Å": 3.13}}, "charge_e": 0.81, "volume_Å³": 6.6, "moment_μB": 0.0}, "host_atoms_displaced_over_1_Å_at_the_start": {}, "rise_in_the_cell's_pressure_on_insertion_GPa": 1.61, "estimated_change_at_a_relaxed_volume_eV": {"solution_energy": -0.05, "barrier": 0.0}, "at_the_top": {"neighbours": {"N": {"count": 4, "shortest_Å": 2.11, "mean_Å": 2.28}, "Ta": {"count": 9, "shortest_Å": 2.66, "mean_Å": 3.11}}, "charge_e": 0.81, "volume_Å³": 6.8, "moment_μB": 0.0, "atoms_near": "N -1.59 1.18 0.73; N 0.99 -1.92 0.28; N -0.33 -1.04 -2.11; N 0.36 1.90 -1.49; Ta -0.31 2.63 0.30; Ta 2.05 -1.12 -1.39; Ta -0.71 -2.61 -0.77; N 2.90 0.07 0.12; N -0.84 -0.18 2.84; Ta -2.54 -0.67 1.55; Ta -0.12 -2.11 2.20; Ta 2.27 1.77 -1.05; N 1.76 2.52 0.89; Ta 0.37 0.59 -3.21; N -2.19 1.17 -2.27; N -2.57 -2.32 0.07; Ta 2.68 -1.68 1.54"}, "moving_most_across_the_top": "the guest", "at_the_end": {"neighbours": {"N": {"count": 5, "shortest_Å": 2.05, "mean_Å": 2.27}, "Ta": {"count": 10, "shortest_Å": 2.72, "mean_Å": 3.18}}, "charge_e": 0.81, "volume_Å³": 6.4, "moment_μB": 0.0}, "jump_Å": 2.47, "neighbours_left_behind": 9, "other_atoms_that_moved_over_1_Å": [], "band": [[0.0, 0.0], [0.3, 0.13], [0.9, 0.45], [1.4, 0.59], [1.9, 0.53], [2.2, 0.45], [2.5, 0.41]], "other_bands'_tops_eV": ["0.59", "2.17 (unfinished)", "5.01 (unfinished)"], "moved_with_spin": false, "rise_in_the_cell's_pressure_from_start_to_top_GPa": 0.08}}, {"cell": 3, "solution_energy_eV": {"r²SCAN": 0.2, "PBEsol": 0.12, "RPBE": 0.62}, "barrier_eV": {"r²SCAN": 2.94, "PBEsol": 2.85, "RPBE": 2.69}, "top_over_the_element_eV": {"r²SCAN": 3.14, "PBEsol": 2.97, "RPBE": 3.31}, "end_over_start_eV": {"r²SCAN": 1.74, "PBEsol": 1.97, "RPBE": 1.51}, "log10_of_the_hop's_rate_per_s": {"100 °C": {"r²SCAN": -26.8, "PBEsol": -25.6, "RPBE": -23.5, "spread": 3.3}, "400 °C": {"r²SCAN": -8.9, "PBEsol": -8.2, "RPBE": -7.0, "spread": 1.9}}, "in_r²SCAN": {"start's_distance_from_the_void_Å": 0.3, "at_the_start": {"neighbours": {"N": {"count": 6, "shortest_Å": 2.16, "mean_Å": 2.41}, "Ta": {"count": 11, "shortest_Å": 2.82, "mean_Å": 3.22}}, "charge_e": 0.82, "volume_Å³": 6.6, "moment_μB": 0.0}, "host_atoms_displaced_over_1_Å_at_the_start": {}, "rise_in_the_cell's_pressure_on_insertion_GPa": 0.62, "estimated_change_at_a_relaxed_volume_eV": {"solution_energy": -0.01, "barrier": -0.04}, "at_the_top": {"neighbours": {"N": {"count": 5, "shortest_Å": 2.14, "mean_Å": 2.2}, "Ta": {"count": 9, "shortest_Å": 2.75, "mean_Å": 3.11}}, "charge_e": 0.8, "volume_Å³": 6.1, "moment_μB": 0.0}, "moving_most_across_the_top": "Ta, 2.8 Å from the guest", "at_the_end": {"neighbours": {"N": {"count": 6, "shortest_Å": 2.18, "mean_Å": 2.3}, "Ta": {"count": 7, "shortest_Å": 2.76, "mean_Å": 2.95}}, "charge_e": 0.81, "volume_Å³": 6.3, "moment_μB": 0.0}, "jump_Å": 2.61, "neighbours_left_behind": 10, "other_atoms_that_moved_over_1_Å": ["Ta 1.5"], "band": [[0.0, 0.0], [0.4, 0.14], [1.1, 0.81], [1.7, 1.43], [2.0, 2.04], [2.1, 2.98], [2.4, 2.27], [2.5, 2.27], [2.5, 2.11], [2.6, 1.86]], "other_bands'_tops_eV": ["9.22 (unfinished)"], "moved_with_spin": false, "rise_in_the_cell's_pressure_from_start_to_top_GPa": 0.92}}, {"cell": 3, "log10_of_the_hop's_rate_per_s": {"100 °C": {"r²SCAN": -29.8, "PBEsol": -30.4, "RPBE": -25.8, "spread": 4.6}, "400 °C": {"r²SCAN": -10.5, "PBEsol": -10.8, "RPBE": -8.3, "spread": 2.5}}, "host_settled_in_another_run_by_eV": {"r²SCAN": 0.38}, "in_r²SCAN": {"start's_distance_from_the_void_Å": 1.2, "at_the_start": {"neighbours": {"N": {"count": 4, "shortest_Å": 2.18, "mean_Å": 2.27}, "Ta": {"count": 11, "shortest_Å": 2.84, "mean_Å": 3.32}}, "charge_e": 0.82, "volume_Å³": 7.1, "moment_μB": 0.0}, "host_atoms_displaced_over_1_Å_at_the_start": {"Ta": 1}, "rise_in_the_cell's_pressure_on_insertion_GPa": 1.98, "estimated_change_at_a_relaxed_volume_eV": {"solution_energy": -0.09, "barrier": -0.29}, "at_the_top": {"neighbours": {"N": {"count": 4, "shortest_Å": 2.03, "mean_Å": 2.22}, "Ta": {"count": 8, "shortest_Å": 2.78, "mean_Å": 3.12}}, "charge_e": 0.81, "volume_Å³": 6.9, "moment_μB": 0.0}, "moving_most_across_the_top": "the guest", "at_the_end": {"neighbours": {"N": {"count": 5, "shortest_Å": 2.16, "mean_Å": 2.38}, "Ta": {"count": 11, "shortest_Å": 2.73, "mean_Å": 3.19}}, "charge_e": 0.81, "volume_Å³": 6.8, "moment_μB": 0.0}, "jump_Å": 3.0, "neighbours_left_behind": 8, "other_atoms_that_moved_over_1_Å": ["Ta 2.2"], "band": [[0.0, 0.0], [0.3, 0.47], [0.4, 1.31], [0.5, 1.91], [0.4, 1.68], [0.5, 1.76], [1.3, 2.61], [2.1, 3.08], [2.7, 2.9], [2.9, 2.82], [3.0, 2.61]], "other_bands'_tops_eV": ["4.78", "3.21 (to no well)", "4.13 (unfinished)"], "moved_with_spin": false, "rise_in_the_cell's_pressure_from_start_to_top_GPa": 2.41}}], "run_times": ["a search for paths on the learned potential PET-MAD-S 1.6 (113 atoms): 4,424 s on 16 vCPUs (AMD EPYC).", "r²SCAN relaxations and elastic bands in our DFT code, for a guest in a void, 14 runs (113 atoms): 24 to 99 s each on one H200.", "searches for saddles and their ends with a learned potential, and not DFT, 7 runs (113 atoms): 20 to 85 s each on one shared H100.", "r²SCAN relaxations and elastic bands in our DFT code, for a guest in a void, 6 runs (113 atoms): 15 to 80 s each on one H100.", "a search for paths on the learned potential PET-MAD-S 1.6, 3 runs (113 atoms): 2,078 to 2,373 s each on 4 vCPUs (AMD EPYC, AMD EPYC 9755).", "searches for lower electronic states, and single points in r²SCAN, PBEsol and RPBE, in our DFT code, 4 runs (112 to 113 atoms): 40 to 116 s each on one H100.", "searches for lower electronic states, and single points in r²SCAN, PBEsol and RPBE, in our DFT code, 6 runs (112 to 113 atoms): 43 to 114 s each on one H200.", "r²SCAN relaxation of an element's crystal in our DFT code (1 atoms): 8 s on 8 vCPUs (AMD EPYC).", "PBEsol relaxation of an element's crystal in our DFT code (1 atoms): 6 s on 8 vCPUs (AMD EPYC).", "RPBE relaxation of an element's crystal in our DFT code (1 atoms): 7 s on 8 vCPUs (AMD EPYC)."]}